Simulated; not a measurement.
{"formula": "La2AgAu4Si3", "space_group": "P-4m2", "property": "Mössbauer parameters", "of": {"nucleus": "197Au"}, "method": {"name": "r²SCAN", "program": "dft", "known_error": "Those of linear gold(I) were 11 to 38% too small, and those of square-planar gold(III) up to 1.9 mm/s off, most of all where the measured one is near zero."}, "notes": ["Spin–orbit coupling is left out, which can move the gradients at and beside Au. In our tests it moved some heavy elements' by next to nothing, and Bi's in Bi₂Se₃ by over half.", "The line was fitted to shifts from −1.47 to +2.45 mm/s, so one outside that range may be further off."], "values": {"sites": {"Au1": {"isomer_shift_mm_per_s": null, "quadrupole_splitting_mm_per_s": -1.68, "Vzz_1e21_V_per_m2": -15.8, "asymmetry": 0, "Vzz_axis": "along c"}, "Au2": {"isomer_shift_mm_per_s": null, "quadrupole_splitting_mm_per_s": -1.28, "Vzz_1e21_V_per_m2": -12.0, "asymmetry": 0, "Vzz_axis": "along c"}, "Au3": {"isomer_shift_mm_per_s": null, "quadrupole_splitting_mm_per_s": 1.82, "Vzz_1e21_V_per_m2": 16.9, "asymmetry": 0.27, "Vzz_axis": "at right angles to c"}}}, "structure": {"cell": {"a": 4.422, "c": 10.411}, "sites": [["La", "2g", 0, 0.5, 0.2557], ["Ag", "1a", 0, 0, 0], ["Au", "1c", 0.5, 0.5, 0.5], ["Au", "1d", 0, 0, 0.5], ["Au", "2g", 0, 0.5, 0.8601], ["Si", "1b", 0.5, 0.5, 0], ["Si", "2g", 0, 0.5, 0.6284]], "relaxed_in": "r²SCAN", "starting_structure": "a calculated one from the Alexandria database"}, "ground_state": {"method": "r²SCAN", "program": "dft", "energy_above_hull_meV_per_atom": 48, "magnetic_order": "none"}, "notes_on_the_results": {"notes": ["The parameters are for atoms at rest. Velocities are for the γ ray of 77.3 keV. The splitting has the sign of eQVzz, for the ground level's tabulated quadrupole moment Q of +547 mb (Stone, IAEA, INDC(NDS)-0833, 2021). A site's number counts its element's sites in the structure's order.", "At Au1 the isomer shift comes out as +2.74 mm/s.", "At Au2 the isomer shift comes out as +2.77 mm/s.", "At Au3 the isomer shift comes out as +4.15 mm/s.", "By Löwdin's projections in the DFT code, Au1's d orbitals hold 9.56 electrons, and dxy + dx²−y² − (dxz + dyz)/2 − dz² is +0.03, with z along the axis of Vzz; Au2's d orbitals hold 9.56 electrons, and dxy + dx²−y² − (dxz + dyz)/2 − dz² is +0.02, with z along the axis of Vzz; Au3's d orbitals hold 9.57 electrons, and dxy + dx²−y² − (dxz + dyz)/2 − dz² is −0.05, with z along the axis of Vzz. These counts move charge from anions to cations, so they compare only between sites with like neighbours, and to about 0.03 electron. A positive imbalance makes Vzz more positive, but uneven p orbitals, which aren't counted, often outweigh it.", "The isomer shift is against a source in Pt, from the density at the nucleus by a straight line that is fitted to the measured shifts of 12 sites. It misses those by nearly a fifth of their range, so the shift isn't given as a value."]}, "run_times": {"this_property": ["r²SCAN single point with electric field gradients (10 atoms, 1,960 k-points): 3.8 min on 4 vCPUs (Intel Xeon).", "r²SCAN single point with electric field gradients on a coarser k-mesh as a check (10 atoms, 968 k-points): 48 s on 4 vCPUs (Intel Xeon).", "r²SCAN single point (10 atoms, 432 k-points): 40 s on 4 vCPUs (Intel Xeon).", "Together these used 21 vCPU-minutes."]}}